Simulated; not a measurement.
{"material": "amorphous SiO₂/largely crystalline HfO₂ with an oxide layer of 75% Gd and 25% Ba", "family": "dipole layers between amorphous silica and largely crystalline hafnia", "design": {"dopant": "Ba", "codopant": "Gd", "share": 75}, "added_cations_1e14_per_cm2": {"Ba": 1.81, "Gd": 5.44}, "method": "Learned potentials made this structure. NEP89 quenched the two films, and PET-MAD relaxed them, and then, with every mass set to 25 u, melted the middle of the stack at 5000 K, held it at 3200 K for 4.5 ps, cooled it to 1400 K in 9 ps and then to 100 K, and relaxed it. r²SCAN in VASP at 420 eV (PAW, Γ point, dipole correction) then relaxed it for up to 12 steps, towards 0.12 eV/Å. Atoms tagged 0 stayed where the potentials put them, and those tagged 2 moved as one body. A threshold shift is the vacuum step of a blank, which is the same stack with a layer of HfO₂, less this stack's. The learned potential is poor for open 4f shells, so it melted Y in place of Gd, and only the DFT relaxation tells the two apart. There Gd is trivalent, with its 4f electrons held in the core, so their levels are left out of the gap. Our DFT code has no PAW file of Eu, Gd or Yb with 4f in the core, so VASP calculated these cells. The undoped ones are our DFT code's.", "check_against_measurements": "This method missed its check: for six elements, differences between mean shifts were 0.32 V off, where 0.25 was allowed and predicting no change gives 0.44. That supports a large change's direction, and not its size. The other quantities are unchecked. No measured shift was compared for Ba. Measured with Gd alone, in other stacks: about −0.35 V from a cap of unknown dose, though +0.11 V without the gate's silicon overlayer (Caraveo-Frescas et al., Applied Physics Letters, 2012).", "limits": "There is no silicon channel, gate metal or fixed charge, and the layer was put at the interface by hand. The potentials have no explicit long-range electrostatics. PET-MAD's energies favour large dipoles more than r²SCAN's do, so it probably exaggerates differences between layers. The slab's free faces can set its gap. The melt's height is fixed by an assumed volume for each oxide, which the added thickness mostly repeats.", "note": "This is one small glass. Its step scatters from glass to glass by 0.6 to 1.2 V, depending on the layer, so only the mean of many is a prediction. A state's shares are of its weight inside VASP's PAW spheres, and another division would give other shares.", "zero_of_the_shifts": "The blank only adds HfO₂ to HfO₂, which should shift nothing, yet its vacuum step lies 0.26 ± 0.05 V from that of the stack with no layer, for an unknown cause. So the zero of these shifts is unsure by about that much, and those from the blank were mostly more negative than the measured ones.", "threshold_shift_of_all_cells_V": {"mean": -0.857, "standard_error": 0.074, "cells": 128, "mean_from_the_stack_with_no_layer": -0.592}, "r2SCAN": {"vacuum_step_hafnia_less_silica_eV": -1.801, "slab_gap_eV": 3.665, "highest_filled_state_shares": {"Si": 0.0, "O": 0.9, "Hf": 0.03, "Gd": 0.06, "Ba": 0.01}, "lowest_empty_state_shares": {"Si": 0.0, "O": 0.16, "Hf": 0.8, "Gd": 0.04, "Ba": 0.0}, "threshold_shift_V": -0.116, "largest_force_left_eV_per_angstrom": 0.112, "dopants": {"Ba": {"effective_coordination_number": 6.17, "oxygen_bond_angstrom": 2.712, "share_of_its_oxygens_on_Si": 0.62, "share_of_its_oxygens_on_Hf": 0.46}, "Gd": {"effective_coordination_number": 5.46, "oxygen_bond_angstrom": 2.292, "share_of_its_oxygens_on_Si": 0.21, "share_of_its_oxygens_on_Hf": 0.83}}, "Si_O_Si_bridges": 43, "oxygens_on_one_Si": 10, "O_O_bonds": 0}, "structure_from_the_learned_potentials": {"cell_angstrom": [10.5, 10.5, 29.0], "elements": "Si Si O O Si O Si O O O O O Si O O O Si O O O O Si O O Si O O O O O Si O O O O O O Si O O Si O O O Si O O O O O O Si O Si O O O Si O Si Si O Si Si Si Si Si O Si O Si O O O O Hf O Hf O O Hf O O Hf Hf Hf O Hf Hf O Hf O O O O O O O O Hf Hf O O O Hf Hf O Hf O O O O O Hf O O Hf Hf O O O Hf O O O O O Hf O O O Hf Hf O O O O Hf Hf Hf O O O O Gd Gd O O O O Gd Gd O Gd O Ba O O Ba O O O Gd", "tags": "1110110010101001010011110011100110001110111001110010000001111010000001102221222211111211211112222121222122122211211222111121112111222122112121211111111111111111111", "positions_angstrom": [[0.605, 8.233, 10.512], [9.488, 3.535, 11.346], [9.836, 7.765, 9.602], [8.092, 8.083, 7.55], [0.109, 2.45, 8.824], [10.125, 8.451, 11.846], [3.524, 4.917, 7.575], [3.116, 3.634, 6.631], [1.456, 9.442, 9.81], [4.098, 6.416, 5.084], [4.173, 3.367, 11.154], [0.769, 2.7, 5.654], [3.214, 7.506, 11.555], [2.774, 8.664, 6.054], [2.64, 6.227, 7.216], [7.682, 1.601, 9.44], [5.498, 5.743, 5.716], [0.034, 3.462, 10.078], [1.29, 6.825, 5.128], [4.812, 10.078, 5.648], [3.951, 6.057, 11.434], [9.986, 3.033, 16.611], [10.121, 4.252, 12.588], [3.325, 0.8, 10.406], [6.309, 0.128, 5.842], [5.06, 5.32, 7.222], [7.899, 8.52, 12.978], [4.746, 10.109, 14.564], [3.428, 4.722, 9.156], [6.863, 2.955, 7.285], [2.055, 2.389, 6.611], [5.22, 2.023, 9.134], [3.18, 8.006, 13.087], [10.346, 6.828, 7.469], [1.585, 2.335, 8.169], [8.13, 5.674, 8.563], [5.265, 3.741, 15.5], [8.795, 0.896, 10.333], [5.482, 1.299, 11.851], [6.619, 6.899, 5.66], [0.566, 1.058, 14.48], [10.122, 0.989, 9.389], [7.72, 7.102, 10.771], [3.594, 10.123, 8.083], [2.75, 7.057, 5.823], [8.183, 4.405, 10.891], [5.907, 5.194, 10.035], [8.296, 9.899, 10.747], [6.418, 1.572, 5.082], [9.166, 7.465, 5.228], [9.812, 0.288, 13.86], [3.431, 10.082, 6.476], [10.021, 4.987, 5.717], [7.791, 7.989, 5.942], [2.642, 0.963, 6.112], [6.151, 4.342, 5.108], [6.517, 0.387, 7.427], [4.379, 4.838, 10.461], [1.69, 7.16, 11.017], [3.06, 9.876, 9.654], [4.614, 1.824, 10.64], [9.66, 3.036, 7.638], [7.461, 5.591, 10.1], [9.029, 7.041, 8.389], [10.364, 6.546, 5.858], [6.956, 3.012, 5.652], [6.589, 1.735, 8.312], [8.534, 3.008, 5.255], [9.867, 3.431, 6.063], [8.991, 1.947, 11.582], [8.462, 8.414, 11.481], [7.341, 9.453, 5.389], [5.977, 7.384, 23.911], [8.369, 9.133, 21.904], [3.169, 0.383, 23.859], [6.589, 3.279, 16.803], [5.648, 2.134, 22.1], [9.786, 0.38, 22.389], [5.976, 0.384, 23.912], [3.12, 9.135, 21.902], [0.481, 6.6, 16.833], [7.192, 0.5, 19.307], [9.764, 3.841, 20.35], [0.34, 2.246, 19.815], [3.692, 8.642, 14.979], [7.121, 9.133, 23.489], [1.875, 7.664, 19.72], [3.699, 2.19, 19.229], [4.535, 7.384, 22.385], [3.604, 5.453, 18.449], [0.095, 9.025, 19.38], [1.286, 2.326, 13.842], [1.644, 10.34, 14.948], [5.648, 5.633, 22.099], [3.119, 2.135, 21.902], [0.727, 0.38, 23.915], [3.119, 5.637, 21.902], [7.17, 6.786, 19.276], [8.417, 3.885, 23.863], [8.953, 5.639, 19.364], [1.873, 5.631, 23.49], [5.976, 3.885, 23.913], [0.398, 9.132, 22.102], [3.789, 8.637, 10.475], [7.122, 5.633, 23.49], [1.872, 2.131, 23.49], [5.0, 7.158, 15.493], [7.122, 2.133, 23.49], [0.727, 3.882, 23.918], [3.168, 3.883, 23.858], [7.349, 4.266, 19.177], [6.062, 8.956, 17.953], [8.369, 2.135, 21.905], [5.548, 5.508, 19.335], [9.627, 7.402, 20.301], [3.169, 7.384, 23.861], [9.785, 7.381, 22.39], [4.536, 3.885, 22.385], [8.782, 9.213, 18.553], [4.373, 0.509, 20.169], [9.917, 2.486, 18.14], [2.181, 5.668, 19.788], [0.397, 5.632, 22.103], [0.478, 4.268, 16.259], [2.027, 3.355, 19.735], [5.872, 5.386, 17.327], [0.396, 2.132, 22.105], [4.029, 5.474, 16.059], [4.786, 3.824, 20.328], [2.836, 1.696, 17.499], [0.729, 7.381, 23.914], [1.874, 9.13, 23.489], [9.785, 3.881, 22.39], [1.655, 10.434, 19.079], [8.418, 7.384, 23.864], [8.418, 0.382, 23.862], [2.4, 6.663, 16.282], [1.804, 0.069, 17.03], [4.536, 0.385, 22.387], [7.42, 10.309, 17.38], [5.647, 9.134, 22.099], [10.023, 0.416, 20.325], [8.369, 5.636, 21.905], [8.504, 3.471, 16.163], [6.86, 2.376, 20.109], [9.621, 8.655, 14.313], [0.1, 1.562, 16.02], [6.88, 1.341, 16.266], [4.753, 7.317, 20.225], [5.432, 2.536, 18.298], [0.971, 4.684, 14.149], [7.03, 7.254, 16.85], [3.075, 4.713, 14.506], [3.58, 9.02, 19.293], [3.287, 9.321, 17.003], [3.873, 2.21, 13.945], [8.956, 6.265, 17.438], [0.523, 5.594, 18.736], [7.046, 0.455, 13.628], [10.465, 6.73, 14.908], [0.54, 8.643, 17.37], [8.029, 9.02, 15.863], [7.138, 8.831, 20.026]]}, "structure_after_r2SCAN": {"cell_angstrom": [10.5, 10.5, 29.0], "elements": "Si Si O O Si O Si O O O O O Si O O O Si O O O O Si O O Si O O O O O Si O O O O O O Si O O Si O O O Si O O O O O O Si O Si O O O Si O Si Si O Si Si Si Si Si O Si O Si O O O O Hf O Hf O O Hf O O Hf Hf Hf O Hf Hf O Hf O O O O O O O O Hf Hf O O O Hf Hf O Hf O O O O O Hf O O Hf Hf O O O Hf O O O O O Hf O O O Hf Hf O O O O Hf Hf Hf O O O O Gd Gd O O O O Gd Gd O Gd O Ba O O Ba O O O Gd", "tags": "1110110010101001010011110011100110001110111001110010000001111010000001102221222211111211211112222121222122122211211222111121112111222122112121211111111111111111111", "positions_angstrom": [[0.65, 8.209, 10.473], [9.501, 3.535, 11.352], [9.853, 7.77, 9.587], [8.092, 8.083, 7.55], [0.115, 2.461, 8.822], [10.178, 8.414, 11.801], [3.524, 4.917, 7.575], [3.116, 3.634, 6.631], [1.494, 9.435, 9.807], [4.098, 6.416, 5.084], [4.212, 3.318, 11.152], [0.769, 2.7, 5.654], [3.265, 7.469, 11.488], [2.774, 8.664, 6.054], [2.64, 6.227, 7.216], [7.701, 1.586, 9.419], [5.498, 5.743, 5.716], [0.031, 3.478, 10.073], [1.29, 6.825, 5.128], [4.812, 10.078, 5.648], [3.973, 6.012, 11.404], [10.288, 2.903, 16.44], [10.147, 4.196, 12.616], [3.386, 0.749, 10.442], [6.309, 0.128, 5.842], [5.06, 5.32, 7.222], [7.996, 8.486, 12.961], [5.086, 10.022, 14.43], [3.439, 4.685, 9.152], [6.863, 2.955, 7.285], [2.055, 2.389, 6.611], [5.221, 2.015, 9.12], [3.273, 7.995, 13.01], [10.346, 6.828, 7.469], [1.585, 2.335, 8.169], [8.13, 5.674, 8.563], [5.616, 3.63, 15.324], [8.817, 0.896, 10.315], [5.614, 1.269, 11.796], [6.619, 6.899, 5.66], [0.885, 0.974, 14.293], [10.15, 0.992, 9.387], [7.723, 7.106, 10.738], [3.594, 10.123, 8.083], [2.75, 7.057, 5.823], [8.209, 4.431, 10.92], [5.926, 5.152, 10.027], [8.349, 9.897, 10.743], [6.418, 1.572, 5.082], [9.166, 7.465, 5.228], [10.14, 0.192, 13.676], [3.431, 10.082, 6.476], [10.021, 4.987, 5.717], [7.791, 7.989, 5.942], [2.642, 0.963, 6.112], [6.151, 4.342, 5.108], [6.517, 0.387, 7.427], [4.403, 4.781, 10.449], [1.728, 7.124, 10.973], [3.099, 9.859, 9.645], [4.667, 1.786, 10.638], [9.66, 3.036, 7.638], [7.468, 5.581, 10.094], [9.029, 7.041, 8.389], [10.364, 6.546, 5.858], [6.956, 3.012, 5.652], [6.589, 1.735, 8.312], [8.534, 3.008, 5.255], [9.867, 3.431, 6.063], [8.99, 1.95, 11.569], [8.502, 8.395, 11.445], [7.341, 9.453, 5.389], [6.258, 7.245, 23.749], [8.65, 8.994, 21.742], [3.45, 0.244, 23.696], [6.883, 3.202, 16.695], [5.929, 1.994, 21.938], [10.067, 0.241, 22.227], [6.257, 0.245, 23.749], [3.401, 8.995, 21.74], [0.763, 6.465, 16.684], [7.416, 0.337, 19.17], [10.008, 3.683, 20.189], [0.626, 2.101, 19.666], [3.974, 8.615, 14.828], [7.402, 8.994, 23.326], [2.118, 7.519, 19.604], [3.985, 2.077, 19.092], [4.816, 7.244, 22.222], [3.855, 5.378, 18.488], [0.333, 8.889, 19.223], [1.552, 2.273, 13.661], [2.012, 10.31, 14.776], [5.929, 5.494, 21.937], [3.4, 1.995, 21.74], [1.008, 0.241, 23.752], [3.4, 5.498, 21.74], [7.453, 6.611, 19.064], [8.698, 3.745, 23.701], [9.225, 5.493, 19.148], [2.153, 5.491, 23.327], [6.257, 3.745, 23.751], [0.678, 8.993, 21.939], [3.836, 8.585, 10.4], [7.403, 5.494, 23.327], [2.153, 1.992, 23.327], [5.25, 7.078, 15.259], [7.402, 1.993, 23.328], [1.008, 3.742, 23.755], [3.448, 3.744, 23.695], [7.628, 4.112, 18.848], [6.29, 8.809, 17.778], [8.65, 1.995, 21.743], [5.793, 5.389, 19.18], [9.889, 7.246, 20.135], [3.45, 7.245, 23.698], [10.066, 7.242, 22.227], [4.817, 3.745, 22.223], [9.039, 9.09, 18.398], [4.639, 0.387, 20.013], [10.272, 2.351, 17.971], [2.37, 5.523, 19.702], [0.678, 5.492, 21.94], [0.77, 4.14, 16.075], [2.3, 3.216, 19.62], [6.043, 5.285, 17.169], [0.677, 1.992, 21.942], [4.348, 5.365, 15.761], [5.123, 3.678, 20.184], [3.08, 1.549, 17.399], [1.01, 7.242, 23.752], [2.154, 8.991, 23.326], [10.066, 3.742, 22.228], [1.882, 10.284, 18.91], [8.699, 7.244, 23.702], [8.699, 0.243, 23.7], [2.685, 6.376, 16.202], [2.023, -0.034, 16.879], [4.817, 0.246, 22.224], [7.654, 10.176, 17.255], [5.928, 8.995, 21.936], [10.288, 0.288, 20.175], [8.65, 5.496, 21.742], [8.795, 3.329, 16.027], [7.172, 2.256, 19.943], [9.85, 8.563, 14.195], [0.412, 1.438, 15.848], [7.181, 1.257, 16.208], [5.13, 7.236, 20.099], [5.665, 2.417, 18.118], [1.26, 4.633, 13.954], [7.289, 7.122, 16.649], [3.429, 4.614, 14.227], [3.847, 8.873, 19.097], [3.502, 9.206, 16.804], [4.119, 2.062, 13.911], [9.242, 6.127, 17.245], [0.77, 5.437, 18.572], [7.334, 0.509, 13.557], [10.778, 6.645, 14.774], [0.818, 8.499, 17.217], [8.285, 8.96, 15.739], [7.339, 8.656, 19.886]]}, "run_times": ["melt and quench of 2 cells with the learned potential PET-MAD, 64 runs (163 atoms): 2,073 to 5,103 s each on 4 vCPUs (AMD EPYC, Intel Xeon).", "r²SCAN relaxation in VASP, 128 runs (163 atoms): 1,079 to 4,768 s each on 16 vCPUs (AMD EPYC, Intel Xeon).", "HSE06 single point in VASP, 4 runs (163 atoms): 1,829 to 2,457 s each on 16 vCPUs (AMD EPYC, Intel Xeon)."]}